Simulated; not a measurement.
{"formula": "KY(TeO3)2", "space_group": "Pnma", "property": "relaxed structure and ground state", "method": {"name": "RPBE", "program": "dft", "in_general": "The crystal is relaxed with density functional theory in a plane-wave PAW code, using RPBE, a GGA functional, with spin. DFT starts from a learned potential's guess (PET-MAD or PET-OMat) where that lies near the starting structure, and from the starting structure too where the guess goes far. A few collinear magnetic orders are tried wherever a moment survives, and the relaxation keeps the starting symmetry unless such an order lowers it. All this is at 0 K, for perfectly ordered crystals, without zero-point energy, spin–orbit coupling, a Hubbard U or long-range dispersion forces."}, "structure": {"cell": {"a": 14.383, "b": 6.11, "c": 9.273}, "sites": [["K", "4c", 0.1179, 0.25, -0.0104], ["Y", "4c", 0.395, 0.25, 0.8018], ["Te", "4c", 0.2031, 0.25, 0.507], ["Te", "4c", 0.4338, 0.25, 0.2153], ["O", "4c", 0.3273, 0.25, 0.576], ["O", "4c", 0.4669, 0.25, 0.0191], ["O", "8d", -0.0058, 0.5137, 0.7873], ["O", "8d", 0.2112, 0.0083, 0.3798]], "relaxed_in": "RPBE", "starting_structure": "a measured one from the Crystallography Open Database", "before_relaxation": {"space_group": "Pnma", "cell": {"a": 13.563, "b": 5.991, "c": 8.56}, "sites": [["K", "4c", 0.1296, 0.25, 0.0043], ["Y", "4c", 0.409, 0.25, 0.7878], ["Te", "4c", 0.197, 0.25, 0.5042], ["Te", "4c", 0.4202, 0.25, 0.2213], ["O", "4c", 0.3311, 0.25, 0.5528], ["O", "4c", 0.4783, 0.25, 0.0248], ["O", "8d", 0.0104, 0.5127, 0.8066], ["O", "8d", 0.2007, 0.0116, 0.3676]]}}, "values": {"volume_Å3_per_atom": 20.37, "density_g_per_cm3": 3.91, "formation_energy_eV_per_atom": -1.765, "band_gap_eV": 3.57, "least_direct_gap_eV": 3.57, "magnetic_order": "none"}, "measured": ["Measured at 298 K: a = 13.563 Å, b = 5.991 Å and c = 8.560 Å (Kim et al., Inorganic Chemistry, 2014; COD 4341954). The relaxed volume is 17.2% larger. In the measured cell, the relaxed fractional coordinates put every atom within 0.28 Å of its measured place. One Te atom's 3 nearest O in the measured crystal lie at a mean of 1.85 Å, and in the relaxed one the same atoms lie at a mean of 1.89 Å. One Y atom's 6 nearest O in the measured crystal lie at a mean of 2.25 Å, and in the relaxed one the same atoms lie at a mean of 2.30 Å. Either the calculation or the measurement may be at fault, since published coordinates are often much less sure than the cell."], "notes_on_the_results": {"notes": ["Relaxed KY(TeO₃)₂: space group Pnma, 40 atoms in the primitive cell, 20.37 Å³ per atom, 3.91 g/cm³", "Neighbours: K has 8 O at 2.99 to 3.26 Å. Y has 6 O (1 at 2.26 and 5 at 2.31 Å) [YO₆ octahedron, angles 86 to 93°]. Te1 and Te2 have 3 O at 1.88 to 1.90 Å [TeO₃ trigonal pyramid]. O1 and O3 have 1 Te at 1.90 Å, 1 Y at 2.31 Å and 2 K at 2.99 to 3.26 Å. O2 has 1 Te at 1.88 Å and 1 Y at 2.26 Å. O4 has 1 Te at 1.89 Å, 1 Y at 2.31 Å and 1 K at 3.09 Å.", "Formation energy: −1.765 eV per atom, from bcc K (space group Im-3m), hcp Y (space group P6_3/mmc), trigonal Te (space group P3_121) and O₂ molecules.", "Magnetism: no moments survive from a start with parallel spins.", "Band gap (RPBE): 3.57 eV, direct, at Γ."]}, "run_times": {"this_calculation": ["The learned potential PET-MAD, first guess at the structure, which DFT may not use (40 atoms): 13 s on 4 vCPUs (AMD EPYC).", "RPBE single point (40 atoms, 18 k-points, spin-polarised): 43 s on 4 vCPUs (AMD EPYC).", "RPBE single point (40 atoms, 48 k-points): 12 s on 16 vCPUs (AMD EPYC).", "RPBE relaxation, 2 runs (40 atoms): 17 s (18 k-points, 8 steps) and 28 s (12 k-points, 2 steps) on 16 vCPUs.", "RPBE single point with band energies (40 atoms, 12 k-points, bands at 39 k-points): 21 s on 16 vCPUs (AMD EPYC).", "RPBE single point with band energies (40 atoms, 12 k-points, bands at 4 k-points): 26 s on 4 vCPUs (AMD EPYC).", "Together these used 26 vCPU-minutes."]}}